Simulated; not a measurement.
{"formula": "Ba2Sr6Cu3Co5O24", "space_group": "P2", "property": "orbital make-up of the electronic states", "method": {"name": "r²SCAN+U (U = 2.3 eV on Co), with Löwdin's projections of the states", "program": "our DFT code", "known_error": "In our tests on eleven compounds of Cr to Ni, VASP's U, which acts on other orbitals than our DFT code's, gave the d states 1 to 9 points more of the valence edge, in one made the lowest empty state another band's, and moved the d states' centre up by up to 0.4 eV and the anion's p down by up to 0.6 in the five where those were compared, while another choice of orbitals often changes a share by 10 to 60% of itself."}, "notes": ["Our DFT code projects the states on free atoms' orbitals, made orthogonal by Löwdin's method, and our own script averages over energy, so counts and shares are approximate.", "A shell's centre is the mean energy of the middle 80% of its filled states, over all its element's atoms, and its marks are the means around their 10% and 90% points. Its count includes its share of the bonds, so a formally empty shell has one too.", "What a shell has below the lowest energy that is counted, as in the 2s bands of N, O and F, is left out, so its count can be short.", "Energies are from the Fermi level, and states are counted down to −12 eV, or −17 for Ba 5p. A shell may have gaps between its marks, so its centre is a mean and needn't be a level. Weight in a distant band can pull a mark far out, and the centre too.", "The U lowers the filled states of the shell that it acts on and raises the empty ones, so these figures depend on its size.", "Densities of states are of both spins, and are converged to about 5%, except beside narrow peaks and in dips. Those at the Fermi level are averaged over about 0.1 eV, so beside a steep edge they take in its tail.", "The rest of the states lies in shells that aren't named, such as most elements' outer s, or in no orbital, as between the atoms. Most metals' empty p shells aren't projected on, so their neighbours' counts and shares take in part of that weight.", "The empty d shells of Ba and Sr are projected on for the shares, and not for the counts.", "The d shells of Ba and Sr are wide enough to take in part of the neighbours' states, so their weight at the Fermi level can be too high.", "These states are calculated without spin–orbit coupling, which would split Ba 5p.", "The remaining notes are on the crystal's structure and ground state.", "r²SCAN binds monovalent Cu in oxides too weakly against divalent Cu and the metal, by about 0.1 eV for each Cu atom in our test against measurement. So it makes Cu₂O unstable against CuO and Cu, though the real one is stable.", "r²SCAN+U can choose the wrong magnetic order, or give one to a crystal that really has none."], "caution": "The crystal's structure or ground state is in some doubt; see the notes after the results.", "values": {"filled_shells": {"Ba 5p": {"electrons_per_atom": 5.9, "centre_eV": -9.83, "lower_mark_eV": -10.1, "upper_mark_eV": -7.1}, "Cu 3d": {"electrons_per_atom": 8.9, "centre_eV": -3.32, "lower_mark_eV": -5.1, "upper_mark_eV": -1.0}, "Co 3d": {"electrons_per_atom": 6.8, "centre_eV": -4.95, "lower_mark_eV": -6.9, "upper_mark_eV": -1.5}, "O 2p": {"electrons_per_atom": 5.0, "centre_eV": -2.31, "lower_mark_eV": -5.4, "upper_mark_eV": -0.5}}, "states_at_the_fermi_level_per_eV_per_atom": 0.4, "mean_states_per_eV_per_atom_in_ranges_from_the_fermi_level": {"−1.5 to 0 eV": 1.04, "−0.3 to 0 eV": 0.58, "0 to 0.3 eV": 0.25, "0 to 1.5 eV": 0.32}, "shares_at_the_fermi_level_percent": {"O 2p": 81, "Cu 3d": 9, "Co 3d": 6, "Sr 4d": 1, "the rest": 3}, "states_at_the_fermi_level_per_eV_per_atom_of_its_element": {"Ba 5d": 0.021, "Sr 4d": 0.021, "Cu 3d": 0.46, "Co 3d": 0.2, "O 2p": 0.54}}, "structure": {"cell": {"a": 7.637, "b": 7.794, "c": 7.772, "beta": 90.02}, "sites": [["Ba", "2e", 0.2483, 0.0002, 0.2499], ["Sr", "2e", 0.2477, 0.5059, 0.2494], ["Sr", "2e", 0.2492, 0.5053, 0.7504], ["Sr", "2e", 0.2487, 0.9978, 0.7502], ["Cu", "1a", 0, 0.2537, 0], ["Cu", "1a", 0, 0.7508, 0], ["Cu", "1b", 0, 0.7519, 0.5], ["Co", "1b", 0, 0.2567, 0.5], ["Co", "1c", 0.5, 0.2537, 0], ["Co", "1c", 0.5, 0.7496, 0], ["Co", "1d", 0.5, 0.2545, 0.5], ["Co", "1d", 0.5, 0.7501, 0.5], ["O", "1a", 0, 0.002, 0], ["O", "1a", 0, 0.5025, 0], ["O", "1b", 0, 0.5044, 0.5], ["O", "1b", 0, 1.0022, 0.5], ["O", "1c", 0.5, -0.0005, 0], ["O", "1c", 0.5, 0.5037, 0], ["O", "1d", 0.5, 0.0008, 0.5], ["O", "1d", 0.5, 0.5032, 0.5], ["O", "2e", 0.0062, 0.258, 0.7513], ["O", "2e", 0.0055, 0.7447, 0.7499], ["O", "2e", 0.2371, 0.2573, 0.499], ["O", "2e", 0.2598, 0.748, 0.5028], ["O", "2e", 0.2589, 0.7472, 0.9971], ["O", "2e", 0.2635, 0.257, 0.9982], ["O", "2e", 0.4957, 0.2559, 0.7297], ["O", "2e", 0.4981, 0.7453, 0.7514]], "relaxed_in": "r²SCAN+U (U = 2.3 eV on Co)", "starting_structure": "a calculated one from the Materials Project"}, "ground_state": {"method": "r²SCAN+U", "program": "our DFT code", "energy_above_hull_meV_per_atom": 120, "magnetic_order": "ferrimagnetic", "kind_of_order_is_decided_in_this_method": false}, "notes_on_the_results": {"notes": ["Within 1.5 eV of the Fermi level the density of states, per eV and atom and averaged over about 0.1 eV, is highest (1.35) at −0.95 eV. It stays above half of that from −2.08 to −0.23 eV, which reaches beyond those 1.5 eV. Within 1.5 eV of the Fermi level it is lowest (0.16) at +0.40 eV.", "The remaining notes are on the crystal's structure and ground state.", "Started from a learned potential's guess instead, DFT relaxes the crystal into another form, with space group P2 and 11.62 Å³ per atom, which is 5 meV per atom lower, and which the energy above the hull doesn't count.", "The electrons with a U may settle in several states, and this is the lowest that a search found in this cell.", "The crystal comes out as a metal with its U, which suits insulators: a U favours moments, and an order of charges or orbitals that would open a gap can be missed."]}, "run_times": {"this_property": ["Our DFT code, r²SCAN+U single point with density of states, 3 runs (40 atoms, 9×9×9 k-mesh for the density of states, spin-polarised): from 30 min (5×5×5 k-mesh) to 43 min (7×7×7 k-mesh) on 16 vCPUs (Intel Xeon), summing to 1.8 h.", "Our DFT code, r²SCAN+U single point with density of states (40 atoms, 7×7×7 k-mesh, 9×9×9 k-mesh for the density of states, spin-polarised): 23 min on 32 vCPUs (Intel Xeon).", "Together these used 41 vCPU-hours.", "Of these, the runs added for the analysis of the shells (methods run: r²SCAN+U) used 19 vCPU-hours.", "Of these, the runs added for the analysis of the Fermi level (methods run: r²SCAN+U) used 21 vCPU-hours.", "A calculation may also rest on runs that weren't added for it."]}}